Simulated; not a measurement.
{"what": "The passage of one Cl atom through monolayer 1H-WSe₂ with no defect.", "series": ["Non-metal atoms through monolayer 1H-WSe₂ with no defect (the atom changes)", "Cl atoms through openings in monolayer 1H-WSe₂ (the opening changes)", "Cl atoms through sheets with no defect (the sheet changes)"], "method": "Plane-wave PAW DFT in VASP 6.6.1, with Gaussian smearing of 0.01 eV, and a correction of the energy for the cell's dipole. Structures, and every value that names no other method, are from r²SCAN+rVV10 on Γ alone, at its own lattice constant. Structures, paths and vibrations are on quicker settings (450 eV, coarser grids and softer datasets), and the values under energies are single points at 500 eV. At each minimum and top the next lower total moment was tried too. So was the next higher, if the free guest and the empty sheet have that much, if moments were opposed, or if the gap for turning a spin was under 1.2 eV. Where a low-lying state had two or more unpaired electrons on separate atoms, one start with those opposed was tried as well. The values of HSE06+D3(BJ), rev-vdW-DF2, RPBE+D3(0) are single points at those structures, from r²SCAN+rVV10's lowest spin state and any of another total within 0.4 eV, and not their own minima or saddles. D3 is added by the library dftd3, with no three-body term. Each value under energies includes the change that r²SCAN+rVV10 gave on a shifted 2×2 k-mesh. The periodic cell is neutral, with one guest, and the sheet free-standing, with no substrate or field. Spin is collinear, with no spin–orbit coupling. Energies are static, with no zero-point or thermal terms, except where they say so.", "search": "The learned potential PET-MAD-S 1.6 proposed the structures: it dropped the atom on up to ten spots of each face (or of one, where they're alike) and put it at 16 random places in the sheet, all within 2.5 Å of the cell's middle, and relaxed 3 ways through, of which 2 had their minima relaxed in DFT. The minima and tops given here were then relaxed in r²SCAN+rVV10, with every atom free and the cell fixed, by our own optimiser. A hop's images were roughly relaxed across it, each with a spring to its proposed place, and its saddle was then converged with no spring. A saddle's order was tested only in the guest's own vibrations. The atom was also dropped on any of the usual sites that those lacked in r²SCAN+rVV10 itself, and straight over the potential's best landing if that lay within the sheet and no other drop had reached it. The path is the lowest over all those hops, which may be joined through copies by symmetry. Hops that looked far lower than the highest weren't climbed. No path was tried on which the atom stays behind in place of one of the sheet's, or carries one away, so a lower route may exist.", "lab_check": "This kind missed its only measured barrier: r²SCAN+rVV10 gives 4.2 eV for H through flat graphene, four times the 1.0 eV that one lab infers for it (Sun et al., arXiv:1912.09220), perhaps of another process. H's binding to graphene is within 3% of a value inferred from its lifetime on graphite, and Si's bond in graphene's vacancy within 4% of its imaged length. Six of seven observed sites or moments are right. The exception is H on h-BN, which is seen on B in a thin film, and here rests unbonded. Nothing is checked for the chalcogenides, or for a barrier at a defect.", "known_errors": "The search can miss a lower path or minimum. Two random cases that were searched again, harder and from another seed, gave the same within 1 meV, which is too few to say how often. The cell's size is still untested for atoms. The other functionals are at the main one's lattice constant, so part of their spread is strain. In graphene and h-BN, RPBE gains about 0.8 eV for each Å by which the sheet's bonds lengthen in all, which can be most of a low barrier, and rev-vdW-DF2 a third of that. ", "definitions": "A minimum counts if the guest has pulled none of the sheet's atoms from its place, or else only where no other was found. A landing is the lowest such one that an atom dropped from that side relaxed into, which can lie within the sheet, or any lower one on the paths at over 2.2 Å from the middle on that side, if the way from there has the same top. A barrier is the path's top over that landing, so it leaves out the energy to get away again afterwards. The binding energy is the free atom's and the empty sheet's, less that of the deepest minimum that counts, which needn't lie on the path. A height is over the sheet's middle plane, as that lies about the atom.", "empty_sheet": {"cell": "W27Se54", "lattice_constant_A": 3.304, "faces_are_alike": true, "widest_straight_channel_radius_to_the_nuclei_A": 1.91, "cell_moment_muB": 0, "gap_between_the_cells_levels_at_Γ_eV": {"r²SCAN+rVV10": 1.68, "HSE06+D3(BJ)": 2.03}}, "free_atom_moment_muB": {"r²SCAN+rVV10": 1.0, "HSE06+D3(BJ)": 1.0, "rev-vdW-DF2": 1.0, "RPBE+D3(0)": 1.0}, "outcome": "In r²SCAN+rVV10 the top lies 5.7 eV over the free atom, so a landed atom leaves the sheet more easily than it passes, unless leaving has as high a barrier, which wasn't calculated.", "energies": {"barrier_from_above_eV": {"r²SCAN+rVV10": 6.69, "HSE06+D3(BJ)": 6.37, "rev-vdW-DF2": 6.47, "RPBE+D3(0)": 7.02}, "binding_energy_eV": {"r²SCAN+rVV10": 0.96, "HSE06+D3(BJ)": 0.93, "rev-vdW-DF2": 1.16, "RPBE+D3(0)": 1.05}, "top_over_the_free_atom_eV": {"r²SCAN+rVV10": 5.74, "HSE06+D3(BJ)": 5.44, "rev-vdW-DF2": 5.31, "RPBE+D3(0)": 5.96}, "deepest_minimum_over_half_a_molecule_of_Cl₂_eV": {"r²SCAN+rVV10": 0.33, "HSE06+D3(BJ)": 0.38, "rev-vdW-DF2": 0.26, "RPBE+D3(0)": 0.24}, "top_over_half_a_molecule_of_Cl₂_eV": {"r²SCAN+rVV10": 7.02, "HSE06+D3(BJ)": 6.76, "rev-vdW-DF2": 6.73, "RPBE+D3(0)": 7.26}}, "agreement": {"barrier_from_above": "The 4 functionals span 0.65 eV (10% of r²SCAN+rVV10's value), and agree on the sign.", "binding_energy": "The 4 functionals span 0.23 eV (24% of r²SCAN+rVV10's value), and agree on the sign.", "top_over_the_free_atom": "The 4 functionals span 0.65 eV (11% of r²SCAN+rVV10's value), and agree on the sign."}, "the_guest's_vibrations_per_cm": {"about": "Harmonic, and negative where imaginary. The sheet is held still, so the top's lowest, which is taken as the one along the path, can be real. Those under about 100, or 200 for H, are within the noise.", "at_the_landing_from_above": [-28, 25, 162], "at_the_top": [67, 238, 332]}, "what_zero_point_energy_would_add_to_the_barrier_eV": 0.02, "rates": {"about": "Passages a second of an atom at the upper landing, by harmonic transition-state theory with no tunnelling: the prefactor times exp(−barrier/kT). The prefactor has only the guest's own vibrations and zero-point energy, with the sheet held still and soft or imaginary modes taken as at least 50 cm⁻¹, so it's rough, by a factor of ten or more. It leaves out getting away on the far side, and the atom's leaving, pairing or etching the sheet by easier ways.", "at_25_C": {"log10_of_the_prefactor_per_s": 11.1, "log10_of_the_rate_per_s": {"r²SCAN+rVV10": -102.0, "HSE06+D3(BJ)": -96.5, "rev-vdW-DF2": -98.2, "RPBE+D3(0)": -107.5}, "spread_in_decades": 11.0}, "at_400_C": {"log10_of_the_prefactor_per_s": 11.2, "log10_of_the_rate_per_s": {"r²SCAN+rVV10": -38.9, "HSE06+D3(BJ)": -36.5, "rev-vdW-DF2": -37.3, "RPBE+D3(0)": -41.4}, "spread_in_decades": 4.9}}, "landing_from_above": {"height_A": 4.14, "nearest_neighbours_A": {"Se": [2.58]}, "moment_in_the_guest's_paw_sphere_muB": 0.38, "guest_bader_charge_e": -0.41, "largest_move_of_a_sheet_atom_A": 0.06, "cell_moment_muB": {"r²SCAN+rVV10": 1.0, "HSE06+D3(BJ)": 1.0, "rev-vdW-DF2": 1.0, "RPBE+D3(0)": 1.0}, "gap_between_the_cells_levels_at_Γ_eV": {"r²SCAN+rVV10": 0.5, "HSE06+D3(BJ)": 0.88}}, "top_of_the_path": {"height_A": 0.99, "nearest_neighbours_A": {"Se": [2.3], "W": [2.45, 2.6]}, "moment_in_the_guest's_paw_sphere_muB": 0.0, "guest_bader_charge_e": -0.49, "largest_move_of_a_sheet_atom_A": 1.47, "sheet_bonds_opened": ["Se–W from 2.53 to 4.32 Å", "Se–W from 2.53 to 3.99 Å"], "sheet_bonds_made": ["Se–W from 4.16 to 2.66 Å", "Se–W from 4.16 to 2.79 Å"], "cell_moment_muB": {"r²SCAN+rVV10": 1.0, "HSE06+D3(BJ)": 1.0, "rev-vdW-DF2": 1.0, "RPBE+D3(0)": 1.0}, "gap_between_the_cells_levels_at_Γ_eV": {"r²SCAN+rVV10": 0.45, "HSE06+D3(BJ)": 0.85}, "energy_of_deforming_the_sheet_alone_eV": 6.67}, "path": {"about": "From above to below, in r²SCAN+rVV10 on the quicker settings and the coarser mesh. Energies count from the landing from above, and the images' include the smearing's entropy. Images are only roughly relaxed, on springs, and can lie a few per cent over a saddle. Of two humps in a hop that mirror each other only one was climbed.", "steps": [{"minimum_eV": 0.0, "height_A": 4.14, "nearest_neighbours_A": {"Se": [2.58]}}, {"hop": "not climbed, as it looked far lower than the highest"}, {"minimum_eV": 0.09, "height_A": 4.09, "nearest_neighbours_A": {"Se": [3.07, 3.08, 3.11]}}, {"hop": "climbed", "top_eV": 6.5, "images_height_A": [4.09, 4.14, 4.08, 3.78, 3.32, 2.95, 2.49, 2.17, 2.11, 1.62, 0.99, 0.74, 0.47, 0.01], "images_eV": [0.09, 0.09, 0.07, 0.28, 1.78, 2.95, 3.51, 4.51, 5.79, 6.13, 6.5, 6.43, 6.01, 5.87], "images_cell_moment_muB": [1.0, 1.0, 1.0, 1.0, 1.0, 1.0, 1.0, 1.0, 1.0, 1.0, 1.0, 1.0, 1.0, 1.0]}, {"minimum_eV": 5.87, "height_A": 0.01, "nearest_neighbours_A": {"W": [2.32, 2.56, 2.56]}}, {"hop": "a copy of another by symmetry", "top_eV": 6.5, "images_height_A": [-0.01, -0.47, -0.74, -0.99, -1.62, -2.11, -2.17, -2.49, -2.95, -3.32, -3.78, -4.08, -4.14, -4.09], "images_eV": [5.87, 6.01, 6.43, 6.5, 6.13, 5.79, 4.51, 3.51, 2.95, 1.78, 0.28, 0.07, 0.09, 0.09], "images_cell_moment_muB": [1.0, 1.0, 1.0, 1.0, 1.0, 1.0, 1.0, 1.0, 1.0, 1.0, 1.0, 1.0, 1.0, 1.0]}, {"minimum_eV": 0.09, "height_A": -4.09, "nearest_neighbours_A": {"Se": [3.07, 3.08, 3.11]}}, {"hop": "not climbed, as it looked far lower than the highest"}, {"minimum_eV": 0.0, "height_A": -4.14, "nearest_neighbours_A": {"Se": [2.58]}}], "higher_paths_tops_eV": [6.97]}, "structures": {"about": "Cartesian positions in Å, from r²SCAN+rVV10, of the guest and then of 24 of the sheet's atoms about its way.", "cell": [[14.869, 8.585, 0.0], [-14.869, 8.585, 0.0], [0.0, 0.0, 17.0]], "empty": ["W 3.30 1.91 0.00", "Se -3.30 3.82 1.66", "Se -3.30 3.82 -1.66", "W 0.00 1.91 0.00", "Se 1.65 0.95 1.66", "Se 1.65 0.95 -1.66", "W -1.65 4.77 0.00", "Se 0.00 3.82 1.66", "Se 0.00 3.82 -1.66", "W 1.65 4.77 0.00", "Se 3.30 3.82 1.66", "Se 3.30 3.82 -1.66", "W 0.00 -3.82 0.00", "W -1.65 -0.95 0.00", "Se 0.00 -1.91 1.66", "Se 0.00 -1.91 -1.66", "W 1.65 -0.95 0.00", "Se 3.30 -1.91 1.66", "Se 3.30 -1.91 -1.66", "Se -3.30 -1.91 1.66", "Se -3.30 -1.91 -1.66", "W -3.30 1.91 0.00", "Se -1.65 0.95 1.66", "Se -1.65 0.95 -1.66"], "landing_from_above": ["Cl -0.02 3.35 4.15", "W 3.30 1.91 0.00", "Se -3.31 3.81 1.67", "Se -3.31 3.82 -1.67", "W 0.00 1.89 0.00", "Se 1.65 0.95 1.67", "Se 1.66 0.95 -1.67", "W -1.67 4.78 0.00", "Se 0.00 3.81 1.60", "Se 0.00 3.82 -1.66", "W 1.67 4.78 0.00", "Se 3.31 3.81 1.67", "Se 3.31 3.81 -1.67", "W 0.00 -3.82 0.00", "W -1.66 -0.95 0.00", "Se 0.00 -1.91 1.66", "Se 0.00 -1.91 -1.66", "W 1.66 -0.95 0.00", "Se 3.31 -1.91 1.66", "Se 3.31 -1.91 -1.66", "Se -3.31 -1.91 1.66", "Se -3.31 -1.91 -1.67", "W -3.30 1.91 0.00", "Se -1.65 0.95 1.67", "Se -1.66 0.95 -1.67"], "top_of_the_path": ["Cl -0.22 0.84 1.09", "W 3.71 1.68 0.05", "Se -3.42 3.88 1.66", "Se -3.32 3.84 -1.67", "W 1.30 2.55 0.23", "Se 2.29 0.79 1.90", "Se 1.81 0.82 -1.49", "W -1.75 4.83 0.05", "Se -0.07 4.02 1.80", "Se -0.05 3.81 -1.50", "W 1.53 5.10 0.06", "Se 3.20 3.77 1.65", "Se 3.12 3.71 -1.52", "W -0.02 -3.81 0.04", "W -1.87 -0.92 0.11", "Se -0.04 -1.96 1.73", "Se -0.02 -1.77 -1.46", "W 1.87 -1.10 0.17", "Se 3.52 -2.04 1.76", "Se 3.37 -1.95 -1.65", "Se -3.47 -1.99 1.71", "Se -3.35 -1.91 -1.65", "W -3.56 1.95 -0.01", "Se -2.38 0.99 1.88", "Se -1.87 0.94 -1.57"]}, "run_times": ["r²SCAN+rVV10 relaxations of the perfect sheet's unit in VASP, at eight lattice constants (3 atoms): 619 s on 32 vCPUs (AMD EPYC).", "r²SCAN+rVV10 relaxation in VASP, with any trials of other spin states, 7 runs (81 to 82 atoms): 376 to 4,108 s each on 32 vCPUs (AMD EPYC).", "a search for resting places and paths, by the learned potential PET-MAD-S 1.6 (82 atoms): 701 s on 8 vCPUs (AMD EPYC).", "r²SCAN+rVV10 relaxation of one image across its path, in VASP, 21 runs (82 atoms): 1,529 to 10,352 s each on 16 vCPUs (AMD EPYC, Intel Xeon).", "r²SCAN+rVV10 search for a saddle in VASP, with the guest's vibrations and any trials of other spin states there, 3 runs (82 atoms): 3,118 to 23,061 s each on 32 vCPUs (AMD EPYC).", "single points in VASP, with any trials of other spin states, by r²SCAN+rVV10, rev-vdW-DF2, RPBE+D3(0), 4 runs (1 to 82 atoms): 777 to 10,306 s each on 16 vCPUs (AMD EPYC, Intel Xeon).", "single points in VASP, with any trials of other spin states, by r²SCAN+rVV10, HSE06+D3(BJ), 3 runs (81 to 82 atoms): 2,302 to 6,640 s each on 32 vCPUs (AMD EPYC).", "single points in VASP, with any trials of other spin states, by r²SCAN+rVV10 (81 atoms): 11,244 s on 16 vCPUs (AMD EPYC).", "the guest's vibrations by finite differences, in r²SCAN+rVV10, in VASP (82 atoms): 3,980 s on 16 vCPUs (Intel Xeon).", "single points of the free guest in VASP, with no result as it ran out of memory: 383 s on 8 vCPUs (Intel Xeon).", "single points in VASP, with any trials of other spin states, by r²SCAN+rVV10, HSE06+D3(BJ), 2 runs (1 to 2 atoms): 269 to 726 s each on 8 vCPUs (AMD EPYC).", "single points in VASP, with any trials of other spin states, by r²SCAN+rVV10 (1 atoms): 139 s on 8 vCPUs (AMD EPYC).", "r²SCAN+rVV10 relaxation in VASP, with any trials of other spin states (2 atoms): 203 s on 8 vCPUs (Intel Xeon).", "single points in VASP, with any trials of other spin states, by r²SCAN+rVV10, rev-vdW-DF2, RPBE+D3(0) (2 atoms): 300 s on 8 vCPUs (AMD EPYC)."]}